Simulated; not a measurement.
{"formula": "Sc2CrFeSi2C", "space_group": "Cm", "property": "orbital make-up of the electronic states", "method": {"name": "r²SCAN, with Löwdin's projections of the states", "program": "our DFT code", "known_error": "In our tests on 61 crystals, our DFT code and VASP agreed within 0.05 eV on a centre and 1 point on a share nine times in ten, but another choice of orbitals often changes a share by 10 to 60% of itself, and typically moves a centre by 0.1 eV, or by 0.3 for an early metal's d and 0.7 for a metal's p."}, "notes": ["Our DFT code projects the states on free atoms' orbitals, made orthogonal by Löwdin's method, and our own script averages over energy, so counts and shares are approximate.", "A shell's centre is the mean energy of the middle 80% of its filled states, over all its element's atoms, and its marks are the means around their 10% and 90% points. Its count includes its share of the bonds, so a formally empty shell has one too.", "Energies are from the Fermi level, and states are counted down to −12 eV, or −17 for Sc 3d, Cr 3d, Si 3p and C 2p. A shell may have gaps between its marks, so its centre is a mean and needn't be a level. Weight in a distant band can pull a mark far out, and the centre too.", "Densities of states are of both spins, and are converged to about 5%, except beside narrow peaks and in dips. Those at the Fermi level are averaged over about 0.1 eV, so beside a steep edge they take in its tail.", "The rest of the states lies in shells that aren't named, such as most elements' outer s, or in no orbital, as between the atoms. Most metals' empty p shells aren't projected on, so their neighbours' counts and shares take in part of that weight.", "The d shell of Sc is wide enough to take in part of the neighbours' states, so its weight in the filled states and at the Fermi level can be too high.", "The remaining notes are on the crystal's structure and ground state.", "r²SCAN puts the magnetic metals Cr, Fe and Co too low in energy beside many of their compounds, so one that has been made can seem unstable, most of all where that element is among its competing phases.", "r²SCAN can give a metal moments that are too large, or that the real one lacks, and can choose the wrong order."], "values": {"filled_shells": {"Sc 3d": {"electrons_per_atom": 1.9, "centre_eV": -2.35, "lower_mark_eV": null, "upper_mark_eV": -0.3}, "Cr 3d": {"electrons_per_atom": 5.2, "centre_eV": -2.2, "lower_mark_eV": -5.0, "upper_mark_eV": -0.4}, "Fe 3d": {"electrons_per_atom": 6.8, "centre_eV": -2.49, "lower_mark_eV": -4.5, "upper_mark_eV": -0.7}, "Si 3p": {"electrons_per_atom": 3.1, "centre_eV": -3.35, "lower_mark_eV": -6.2, "upper_mark_eV": -1.4}, "C 2p": {"electrons_per_atom": 3.3, "centre_eV": -3.74, "lower_mark_eV": -5.0, "upper_mark_eV": -1.9}}, "states_at_the_fermi_level_per_eV_per_atom": 0.42, "mean_states_per_eV_per_atom_in_ranges_from_the_fermi_level": {"−1.5 to 0 eV": 0.64, "−0.3 to 0 eV": 0.54, "0 to 0.3 eV": 0.29, "0 to 1.5 eV": 0.61}, "shares_at_the_fermi_level_percent": {"Sc 3d": 32, "Cr 3d": 27, "Fe 3d": 20, "Si 3p": 9, "C 2p": 4, "the rest": 7}, "states_at_the_fermi_level_per_eV_per_atom_of_its_element": {"Sc 3d": 0.47, "Cr 3d": 0.82, "Fe 3d": 0.59, "Si 3p": 0.13, "C 2p": 0.13}}, "structure": {"cell": {"a": 10.272, "b": 3.617, "c": 6.591, "beta": 125.91}, "sites": [["Sc", "2a", 0, 0, 0], ["Sc", "2a", 0.1317, 0, 0.5715], ["Cr", "2a", 0.3628, 0, 0.2025], ["Fe", "2a", 0.7715, 0, 0.375], ["Si", "2a", 0.4211, 0, 0.6128], ["Si", "2a", 0.7037, 0, 0.9571], ["C", "2a", 0.5657, 0, 0.2867]], "relaxed_in": "r²SCAN", "starting_structure": "a calculated one from the Open Quantum Materials Database"}, "ground_state": {"method": "r²SCAN", "program": "our DFT code", "energy_above_hull_meV_per_atom": 17, "magnetic_order": "antiferromagnetic"}, "notes_on_the_results": {"notes": ["Part of Sc 3d lies far down, among the s bands, which pull its lower mark down to −7.2 eV, so that isn't given as a value.", "Within 1.5 eV of the Fermi level the density of states, per eV and atom and averaged over about 0.1 eV, is highest (0.95) at −1.35 eV. Within 1.5 eV of the Fermi level it is lowest (0.26) at +0.25 eV."]}, "run_times": {"this_property": ["Our DFT code, r²SCAN single point with density of states (14 atoms, 400 k-points, 2,166-point k-mesh for the density of states, spin-polarised): 4.9 min on 16 vCPUs (AMD EPYC)."]}}